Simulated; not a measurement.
{"formula": "Ca2RuO4", "space_group": "Pbca", "property": "surface energy and band edges", "of": {"face": "(0 1 0)", "termination": "O, with Ca at 0.74 Å beneath it as cut"}, "method": {"name": "r²SCAN on a slab, with HSE06 for the band edges that are marked so", "program": "dft", "known_error": "Magnets with a gap are untested, and on ten faces of other crystals ionisation energies were on average 0.8 eV too low in r²SCAN and 0.4 eV off in HSE06, and up to 1.7 and 1.1 too low."}, "notes": ["The slab was started in the crystal's magnetic order, and no other was tried at the face.", "The moments are sizes, for each element's outermost atoms, however deep those lie. Each is within a sphere whose radius is about 0.4 of its atom's shortest bond, so a change in that bond at the face changes the value by that alone.", "The cut breaks 12.8 Ca–O (2.38 to 2.54 Å) and 6.4 Ru–O (2.04 Å) bonds per nm², for the two new faces together.", "The slab's atoms weren't shaken in DFT, so any distortion that orders the orbitals at the face may have been missed. In our tests with a U on six faces whose ions have a choice of orbitals, shaking lowered two surface energies, by 12 and 23%.", "The slab is bare and stoichiometric. A learned potential (PET-OMat) chose its cut and starting positions, from which r²SCAN relaxed it, with its middle held. A reconstruction may have been missed.", "The remaining notes are on the crystal's structure and ground state.", "r²SCAN can choose the wrong magnetic order, or give one to a crystal that really has none."], "caution": "The crystal's structure or ground state is in some doubt; see the notes after the results.", "values": {"surface_energy_J_per_m2": 1.17, "ionisation_energy_eV": 4.38, "electron_affinity_eV": 3.82, "ionisation_energy_hse06_eV": 5.17, "electron_affinity_hse06_eV": 3.14, "gap_at_face_eV": 0.56, "tensile_surface_stress_averaged_over_directions_N_per_m": -0.3, "outer_atoms_move_out_from_slab_middle_A": {"O": -0.06}, "moment_within_spheres_of_topmost_atoms_μB": {"Ru": 1.1}, "their_moment_within_spheres_in_the_crystal_μB": {"Ru": 1.1}}, "structure": {"cell": {"a": 5.356, "b": 5.728, "c": 11.631}, "sites": [["Ca", "8c", -0.0004, 0.0675, 0.3532], ["Ru", "4a", 0, 0, 0], ["O", "8c", 0.0754, 0.0248, 0.8357], ["O", "8c", 0.1897, 0.1965, 0.5295]], "relaxed_in": "r²SCAN", "starting_structure": "a measured one from the Crystallography Open Database", "slab": {"atoms": 84, "thickness_A": 17.2, "surface_cell": {"a": 5.36, "b": 11.63, "gamma": 90.0}}}, "ground_state": {"method": "r²SCAN", "program": "dft", "energy_above_hull_meV_per_atom": 21, "magnetic_order": "antiferromagnetic"}, "notes_on_the_results": {"notes": ["The remaining notes are on the crystal's structure and ground state.", "Without a U, the gap in r²SCAN of a compound with moments on an open d shell can be several times too narrow.", "The ground state leaves out spin–orbit coupling, which is strong on Ru, and can change or remove the moments, and with them the order and any gap."]}, "run_times": {"this_property": ["The learned potential PET-OMat, first guess at the structure, which DFT may not use (28 atoms): 8 s on 4 vCPUs (Intel Xeon).", "The learned potential PET-OMat, screening and relaxations of candidate slabs, 4 runs: from 1.9 min (at most 96 atoms, 1 face) to 6.2 min (at most 200 atoms, 5 faces) on 16 vCPUs (AMD EPYC), summing to 15 min.", "r²SCAN relaxation in a fixed cell, 6 runs (spin-polarised, cell with vacuum): from 1.9 min (28 atoms, 20 k-points, 4 steps) to 27 min (56 atoms, 8 k-points, 9 steps) on 16 vCPUs (AMD EPYC), summing to 84 min.", "r²SCAN single point, 11 runs (spin-polarised): from 35 s (28 atoms, 108 k-points) to 12 min (84 atoms, 15 k-points, cell with vacuum) on 16 vCPUs (AMD EPYC), summing to 41 min.", "r²SCAN single point (28 atoms, 9 k-points, spin-polarised, cell with vacuum): 59 s on 4 vCPUs (AMD EPYC).", "r²SCAN single point with band energies, 5 runs (spin-polarised): from 24 s (28 atoms, 24 k-points, bands at 1 k-point) to 22 min (84 atoms, 18 k-points, bands at 22 k-points, cell with vacuum) on 16 vCPUs (AMD EPYC), summing to 46 min.", "HSE06 single point with band energies (28 atoms, 24 k-points, bands at 5 k-points, spin-polarised): 11 min on 16 vCPUs (AMD EPYC).", "HSE06 single point, 3 runs (spin-polarised, cell with vacuum): from 10 min (28 atoms, 9 k-points) to 67 min (56 atoms, 6 k-points) on 16 vCPUs (AMD EPYC), summing to 2.3 h.", "Together these used 89 vCPU-hours.", "These runs were for 3 cuts of its faces together."]}}